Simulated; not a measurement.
{"formula": "NaZnHf2F11", "space_group": "C2/m", "property": "elastic stiffness", "method": {"name": "r²SCAN, from the stresses under small strains with the atoms relaxed, at 0 K", "program": "dft", "known_error": "In our tests of r²SCAN on semiconductors and insulators without moments, the bulk modulus was typically 6% from the measured one (167 crystals), and the shear modulus 4%, mostly too high (57)."}, "notes": ["The values leave out spin–orbit coupling.", "The remaining notes are on the crystal's structure and ground state.", "The gap of a halide in r²SCAN is typically 25 to 35% too narrow, by our tests."], "caution": "Some of these results are doubtful; see the notes after them.", "structure": {"cell": {"a": 9.076, "b": 6.696, "c": 7.715, "beta": 116.21}, "sites": [["Na", "2a", 0, 0, 0], ["Zn", "2c", 0, 0, 0.5], ["Hf", "4i", 0.4936, 0, 0.764], ["F", "2d", 0, 0.5, 0.5], ["F", "4g", 0, 0.3288, 0], ["F", "4i", 0.2466, 0, 0.651], ["F", "4i", 0.2675, 0, 0.1079], ["F", "8j", 0.0171, 0.2053, 0.3128]], "relaxed_in": "r²SCAN", "starting_structure": "a calculated one from the Open Quantum Materials Database"}, "values": {"bulk_modulus_GPa": null, "shear_modulus_GPa": null, "young_modulus_GPa": null, "poisson_ratio": null, "elastically_stable": null, "elastic_constants_GPa": null, "density_g_per_cm3": 5.17}, "ground_state": {"method": "r²SCAN", "program": "dft", "energy_above_hull_meV_per_atom": 0, "magnetic_order": "none"}, "notes_on_the_results": {"notes": ["A strain of about 1% moves atoms by up to 0.15 Å, too far for the stresses to be taken as linear in it, so there are no reliable elastic constants. The crystal is very soft along that motion, or unstable. Atoms of the site F3, counting that element's sites in the structure's order, move furthest, one of them roughly along b, under the strain ε₂ = −1%, ε₄ = +1.5% (x along a and y in the plane of a and b).", "A linear fit to the stresses all the same gives, in GPa, C₁₁ = 137, C₁₂ = 14.0, C₁₃ = 65.4, C₂₂ = 132, C₂₃ = 41.2, C₃₃ = 166, C₄₄ = 21.5, C₅₅ = 52.1, C₆₆ = 8.3, C₁₅ = 19.8, C₂₅ = −19.0, C₃₅ = −52.0, C₄₆ = −0.1 (atoms relaxed under strains of about 1%, x along a and y in the plane of a and b). Hill's mean of those gives a bulk modulus of 71.1 GPa and a shear modulus of 27.4 GPa. These numbers may be far off, and don't count as results."]}, "run_times": {"this_property": ["r²SCAN relaxation in a fixed cell for the elastic constants, 8 runs (15 atoms, 100 k-points): from 12 s (5 steps) to 50 s (8 steps) on 16 vCPUs (Intel Xeon), summing to 3.5 min."]}}